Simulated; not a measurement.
{"property": "core-level binding energies and their shifts (XPS)", "surface": "bare CoSi₂(111), ending in a Si–Co–Si trilayer", "species": "SnCl4 (tin tetrachloride), after a reaction on the surface. It is split into Cl2Sn (bonded to the surface's Co and Si) and 2 × Cl (bonded to the surface's Co and Si). Within the adsorbate 2 Sn–Cl bonds opened.", "structure_from": "r²SCAN+rVV10 in our DFT code relaxed it, after a search with a learned potential. That search was for the whole adsorbate and met this product on the way, so other products may lie lower, and the barrier to it wasn't calculated. In that functional it lies at -3.29 eV from the clean slab and the free adsorbate.", "series": ["Core levels of the products of the adsorption of the compounds MCl4 on bare CoSi₂(111), ending in a Si–Co–Si trilayer, changing the central atom M", "Core levels of the products of the adsorption of SnCl4 on bare silicides and aluminides, changing the compound"], "slab": "The slab was cut from the bulk crystal, with 3 Si–Co–Si trilayers. The lowest is held at the bulk's places. Here its cell has 54 Si, 27 Co, Sn and 4 Cl in all, on 1.10 nm², which makes 0.91 of the added species per nm².", "definition": "A binding energy is the energy that takes one electron out of that atom's core shell, with the other electrons relaxed and the nuclei held, as in the main line of an X-ray photoelectron spectrum (XPS). It counts from the Fermi level. For a shift from a gas, the clean face's work function is added. A shift is this line less the other, so that a positive one is a higher binding energy. Its initial-state part is the change in the depth of the shell's Kohn–Sham level without a hole, and its final-state part is the rest, which is negative where the hole is better screened. Satellites, multiplets and vibrations are left out.", "method": "Plane-wave PAW DFT in VASP 6.6.1, in r²SCAN, RPBE and PBEsol, all on that one structure, with a cutoff of 450 eV, real-space projectors, Gaussian smearing of 0.15 eV, a shifted 3×3 mesh, and the Coulomb kernel cut off across the vacuum. The PAW files are Si_GW, Co, Sn_d and Cl_GW. Each energy is the difference of two self-consistent total energies, with and without the hole (ΔSCF). The hole is spherical and has no spin, and the rest of the core is frozen. The runs have no spin. The electron goes to the Fermi level. Our own classical correction, for a charge and its mirror image with the calculated dipole, takes out the repulsion of the hole's periodic images. Charges are Bader's, from critic2, and count the hole's own. They're only a rough guide to a shift, since a hole makes its atom's basin swell, and the border between two atoms of one element moves easily. So a species' gain of Bader electrons overstates what the hole draws from the slab, most of all where its atom is bonded to the surface. A bond here is a distance within about 0.4 Å of the sum of two covalent radii.", "scale": "The calculation gives only differences, so each functional is made to match one measured line of each element, which no shift depends on: Sn 3d5/2 at 484.9 eV from the Fermi level in white tin (as given by the X-Ray Data Booklet); Cl 2p3/2 at 207.39 eV in HCl gas (as given by Beach, 1985); Co 2p3/2 at 778.06 eV from the Fermi level in CoTe₂ (as given by Shelke et al., 2025); Si 2p3/2 at 107.1 eV in SiH4 gas (our estimate from the 107.3 eV that Ozaki et al., 2016 give for Si 2p, which we take for the doublet's centre).", "known_errors": "Our lab check was on faces of metals, clean and with atoms or small molecules. r²SCAN missed 19 measured shifts of the substrate's own top atoms by 0.07 eV on average, or 20% of their mean size (RPBE by 0.06 eV and PBEsol by 0.06 eV), and by 0.1 at most, and had the right sign in 15 of the 15 of 0.2 eV or more. It missed 34 binding energies by 0.20 eV on average, or 0.05% (RPBE by 0.26 eV and PBEsol by 0.27 eV), and by 0.7 at most. In a change of those from one species or surface to another it missed by 0.29 eV, or 23% of the changes' mean size. That met our own marks. It had no case like this one, with such a species on this sort of substrate, so these values' errors may be larger. The scale of Sn and Co is set in a metallic crystal, and carries over to other materials less well. On such scales r²SCAN's binding energies of gases were off from measurements by -0.1 to +0.1 eV for Sn, -1.2 to -0.3 eV for Ti, -1.1 to -0.3 eV for Cr, +0.3 to +0.4 eV for Fe and +0.2 to +0.9 eV for Co (at most 0.3%), and no other element was tested. A distance between such a line and another element's has that error too, and shifts between like compounds should be surer. On the molecules by which we chose the PAW files, r²SCAN's shifts differed on average from those of all-electron PySCF, whose whole core relaxes, by 0.03 eV for Sn (1%; 5 molecules; 0.17 eV in the final-state part alone), 0.09 eV for Cl (3%; 7 molecules; 0.03 eV in the final-state part alone), 0.04 eV for Co (5%; 2 molecules; 0.17 eV in the final-state part alone) and 0.18 eV for Si (7%; 6 molecules; 0.11 eV in the final-state part alone). In tests on Al, Cu or Ru, a line moved by 0.02 eV on average and 0.07 at most with the holes twice as far apart, at the same coverage (6 holes, in PBEsol); by 0.01 eV on average and 0.02 at most with a finer k-mesh (6 holes, in PBEsol); by 0.04 eV on average and 0.14 at most with a cutoff of 600 eV and exact projectors (6 holes, in r²SCAN). At the top of a tall species the holes' distance moved one by 0.11 eV. No thicker slab of a metal was tested. No shift of a surface species from a free molecule was checked against measurements, and such a one also has the error of the face's vacuum level. The lines are for this coverage, and include the field of the species in the other cells. In three PBEsol tests outside metals, a quarter of the coverage moved a line by 0.14 to 0.37 eV, or 14 to 27% of the species' change to the vacuum level. A line also depends on its structure: bonds 0.02 Å shorter moved one molecule's Hf 4f by 0.22 eV.", "substrate": {"about": "Its own lines are of a hole in a supercell of 81 atoms of the bulk crystal, at the slab's calculated lattice. The scales' crystals have lattices of their own, so even a pure metal's line can differ a little from the one that sets its scale.", "binding_energy_eV": {"Co 2p3/2": {"r²SCAN": 778.54, "RPBE": 778.61, "PBEsol": 778.59}, "Si 2p3/2": {"r²SCAN": 99.39, "RPBE": 99.5, "PBEsol": 99.58}}, "clean_face's_work_function_eV": {"r²SCAN": 5.29, "RPBE": 5.06, "PBEsol": 5.2}, "work_function_with_the_species_in_r²SCAN_eV": 4.81}, "lines": [{"line": "Sn 3d5/2", "atom": "Sn1", "which_is": "Sn in Cl2Sn, bonded to 2 Cl, and to Co of the surface", "atoms_like_it_with_itself": 1, "bond_lengths_ang": {"Cl": [2.76, 2.77], "surface Co": [2.61]}, "height_over_the_clean_face's_outermost_heavy_atom_ang": 2.1, "binding_energy_eV": {"r²SCAN": 485.9, "RPBE": 485.81, "PBEsol": 485.78}, "shifts": [{"from": "free SnCl4's Sn bonded to 4 Cl", "eV": {"r²SCAN": -3.81, "RPBE": -3.8, "PBEsol": -3.74}, "initial-state_part_in_r²SCAN_eV": -1.18, "final-state_part_in_r²SCAN_eV": -2.63}], "in_r²SCAN": {"bader_charge_without_and_with_the_hole_e": [0.87, 0.81], "species'_gain_of_bader_electrons_with_the_hole": 1.01, "correction_for_the_hole's_images_already_included_eV": 0.0}}, {"line": "Cl 2p3/2", "atom": "Cl2", "which_is": "Cl, bonded to Si and Co of the surface", "atoms_like_it_with_itself": 2, "bond_lengths_ang": {"surface Si": [2.21], "surface Co": [2.41]}, "height_over_the_clean_face's_outermost_heavy_atom_ang": 1.7, "binding_energy_eV": {"r²SCAN": 198.86, "RPBE": 198.88, "PBEsol": 198.94}, "shifts": [{"from": "free SnCl4's Cl bonded to Sn", "eV": {"r²SCAN": -2.13, "RPBE": -2.22, "PBEsol": -2.13}, "initial-state_part_in_r²SCAN_eV": 0.65, "final-state_part_in_r²SCAN_eV": -2.78}], "in_r²SCAN": {"bader_charge_without_and_with_the_hole_e": [-0.67, -0.1], "species'_gain_of_bader_electrons_with_the_hole": 0.51, "range_of_the_like_atoms'_initial-state_shifts_from_this_one_eV": [0.0, 0.07], "correction_for_the_hole's_images_already_included_eV": -0.01}}, {"line": "Cl 2p3/2", "atom": "Cl3", "which_is": "Cl in Cl2Sn, bonded to Sn, and to Si of the surface", "atoms_like_it_with_itself": 2, "bond_lengths_ang": {"Sn": [2.77], "surface Si": [2.22]}, "height_over_the_clean_face's_outermost_heavy_atom_ang": 2.1, "binding_energy_eV": {"r²SCAN": 198.62, "RPBE": 198.66, "PBEsol": 198.7}, "shifts": [{"from": "free SnCl4's Cl bonded to Sn", "eV": {"r²SCAN": -2.36, "RPBE": -2.44, "PBEsol": -2.36}, "initial-state_part_in_r²SCAN_eV": 0.29, "final-state_part_in_r²SCAN_eV": -2.65}], "in_r²SCAN": {"bader_charge_without_and_with_the_hole_e": [-0.72, -0.09], "species'_gain_of_bader_electrons_with_the_hole": 0.51, "correction_for_the_hole's_images_already_included_eV": -0.02}}, {"line": "Co 2p3/2", "atom": "Co4", "which_is": "surface Co bonded to 7 Si, and to Cl of the species", "atoms_like_it_with_itself": 2, "bond_lengths_ang": {"Si": "2.24 to 2.38", "species Cl": [2.4]}, "height_over_the_clean_face's_outermost_heavy_atom_ang": -0.5, "binding_energy_eV": {"r²SCAN": 778.32, "RPBE": 778.38, "PBEsol": 778.39}, "shifts": [{"from": "the substrate's own line", "eV": {"r²SCAN": -0.22, "RPBE": -0.23, "PBEsol": -0.21}, "initial-state_part_in_r²SCAN_eV": -0.07, "final-state_part_in_r²SCAN_eV": -0.15}], "in_r²SCAN": {"bader_charge_without_and_with_the_hole_e": [-0.87, -0.59], "range_of_the_like_atoms'_initial-state_shifts_from_this_one_eV": [0.0, 0.06], "correction_for_the_hole's_images_already_included_eV": 0.0}}, {"line": "Si 2p3/2", "atom": "Si5", "which_is": "surface Si bonded to 3 Co and 3 Si, and to Cl of the species", "atoms_like_it_with_itself": 3, "bond_lengths_ang": {"Co": [2.18, 2.2, 2.24], "Si": [2.51, 2.52, 2.6], "species Cl": [2.24]}, "height_over_the_clean_face's_outermost_heavy_atom_ang": -0.1, "binding_energy_eV": {"r²SCAN": 99.68, "RPBE": 99.75, "PBEsol": 99.83}, "shifts": [{"from": "the substrate's own line", "eV": {"r²SCAN": 0.29, "RPBE": 0.25, "PBEsol": 0.25}, "initial-state_part_in_r²SCAN_eV": 0.31, "final-state_part_in_r²SCAN_eV": -0.02}], "in_r²SCAN": {"bader_charge_without_and_with_the_hole_e": [0.87, -0.15], "range_of_the_like_atoms'_initial-state_shifts_from_this_one_eV": [-0.09, 0.04], "correction_for_the_hole's_images_already_included_eV": 0.0}}, {"line": "Co 2p3/2", "atom": "Co6", "which_is": "surface Co bonded to 7 Si, and to Sn of the species", "atoms_like_it_with_itself": 1, "bond_lengths_ang": {"Si": "2.18 to 2.41", "species Sn": [2.61]}, "height_over_the_clean_face's_outermost_heavy_atom_ang": -0.5, "binding_energy_eV": {"r²SCAN": 778.8, "RPBE": 778.82, "PBEsol": 778.8}, "shifts": [{"from": "the substrate's own line", "eV": {"r²SCAN": 0.26, "RPBE": 0.21, "PBEsol": 0.21}, "initial-state_part_in_r²SCAN_eV": 0.29, "final-state_part_in_r²SCAN_eV": -0.03}], "in_r²SCAN": {"bader_charge_without_and_with_the_hole_e": [-1.12, -0.84], "correction_for_the_hole's_images_already_included_eV": 0.0}}, {"line": "Si 2p3/2", "atom": "Si7", "which_is": "surface Si bonded to 3 Co and 2 Si, and to Cl of the species", "atoms_like_it_with_itself": 1, "bond_lengths_ang": {"Co": [2.25, 2.3, 2.31], "Si": [2.53, 2.6], "species Cl": [2.23]}, "height_over_the_clean_face's_outermost_heavy_atom_ang": 0.0, "binding_energy_eV": {"r²SCAN": 99.68, "RPBE": 99.75, "PBEsol": 99.84}, "shifts": [{"from": "the substrate's own line", "eV": {"r²SCAN": 0.29, "RPBE": 0.25, "PBEsol": 0.27}, "initial-state_part_in_r²SCAN_eV": 0.34, "final-state_part_in_r²SCAN_eV": -0.05}], "in_r²SCAN": {"bader_charge_without_and_with_the_hole_e": [0.85, -0.06], "correction_for_the_hole's_images_already_included_eV": 0.0}}], "agreement_of_the_functionals": {"shifts_whose_sign_they_agree_on": 7, "shifts_whose_sign_they_disagree_on": 0, "their_mean_span": "0.06 eV, or 4% of the shifts' mean size"}, "clean_face's_top_atoms'_binding_energies_in_r²SCAN_eV": ["Si bonded to 3 Co and 3 Si, 0.0 Å deep: 98.54", "Co bonded to 7 Si, 0.7 Å deep: 778.24", "Si bonded to 4 Co and 3 Si, 1.4 Å deep: 99.23", "Si bonded to 4 Co, 2.9 Å deep: 99.33"], "structure": {"about": "In Å, with z along the outward normal. The atoms with lines are numbered, and the rest of the species and the slab's nearest atoms follow.", "cell_ang": [[11.259, 0.0, 0.0], [-5.629, 9.75, 0.0], [0.0, 0.0, 20.0]], "atoms": ["Sn1 0.00 0.00 0.00", "Cl2 3.46 0.92 -0.46", "Cl3 -0.47 2.73 -0.02", "Co4 1.72 -3.32 -2.67", "Si5 1.71 -1.12 -2.24", "Co6 -0.12 0.00 -2.61", "Si7 -2.09 -1.10 -2.10", "Cl -2.60 -0.94 0.06", "Cl 1.85 -2.44 -0.43", "Co 3.57 -0.02 -2.68", "Si 3.56 2.27 -2.19", "Si -0.15 2.25 -2.16", "Co -2.02 -3.23 -2.83", "Si 3.65 -4.43 -2.28", "Si 1.68 -5.40 -3.61", "Si -1.98 1.01 -3.49", "Co -3.93 0.00 -2.95", "Si -0.26 -4.40 -2.17", "Si -0.15 -2.18 -3.56", "Si 1.73 1.11 -3.58", "Si 3.59 -2.18 -3.56", "Si 1.71 -3.25 -5.04", "Si -0.15 -0.01 -5.02", "Si -3.91 -2.20 -3.61", "Co 3.58 -6.53 -3.01", "Si -5.74 -1.13 -2.26", "Si 3.58 -0.01 -5.04"]}, "run_times": ["the ground state of a slab in VASP, in PBEsol and then RPBE and then r²SCAN (86 atoms): 1,225 s on 16 vCPUs (Intel Xeon).", "a core hole of a slab in VASP, in PBEsol and then RPBE and then r²SCAN, 7 runs (86 atoms): 877 to 2,124 s each on 16 vCPUs (AMD EPYC, Intel Xeon)."]}